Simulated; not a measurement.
{"formula": "La2Ni3IrGe4", "space_group": "P4mm", "property": "orbital make-up of the electronic states", "method": {"name": "r²SCAN, with Löwdin's projections of the states", "program": "our DFT code", "known_error": "In our tests on 61 crystals, our DFT code and VASP agreed within 0.05 eV on a centre and 1 point on a share nine times in ten, but another choice of orbitals often changes a share by 10 to 60% of itself, and typically moves a centre by 0.1 eV, or by 0.3 for an early metal's d and 0.7 for a metal's p."}, "notes": ["Our DFT code projects the states on free atoms' orbitals, made orthogonal by Löwdin's method, and our own script averages over energy, so counts and shares are approximate.", "A shell's centre is the mean energy of the middle 80% of its filled states, over all its element's atoms, and its marks are the means around their 10% and 90% points. Its count includes its share of the bonds, so a formally empty shell has one too.", "Energies are from the Fermi level, and states are counted down to −12 eV, or −17 for La 5d, Ge 4s and Ge 4p. A shell may have gaps between its marks, so its centre is a mean and needn't be a level. Weight in a distant band can pull a mark far out, and the centre too.", "Densities of states are of both spins, and are converged to about 5%, except beside narrow peaks and in dips. Those at the Fermi level are averaged over about 0.1 eV, so beside a steep edge they take in its tail.", "The rest of the states lies in shells that aren't named, such as most elements' outer s, or in no orbital, as between the atoms. Most metals' empty p shells aren't projected on, so their neighbours' counts and shares take in part of that weight.", "The d shell of La is wide enough to take in part of the neighbours' states, so its weight in the filled states and at the Fermi level can be too high.", "The f shell of La is empty in the free atom, so its count is mixed in from other states, and its weight in the filled states and at the Fermi level depends much on the projection.", "These states are calculated without spin–orbit coupling, which would split Ir 5d."], "structure": {"cell": {"a": 4.259, "c": 9.709}, "sites": [["La", "1a", 0, 0, 0], ["La", "1b", 0.5, 0.5, 0.4952], ["Ni", "1a", 0, 0, 0.6191], ["Ni", "2c", 0.5, 0, 0.2495], ["Ir", "1b", 0.5, 0.5, 0.8738], ["Ge", "1a", 0, 0, 0.3684], ["Ge", "1b", 0.5, 0.5, 0.1312], ["Ge", "2c", 0.5, 0, 0.7374]], "relaxed_in": "r²SCAN", "starting_structure": "a calculated one, made by putting other elements into a structure from the Materials Project or the Crystallography Open Database and relaxing it with the learned potential PET-OMat"}, "values": {"filled_shells": {"La 5d": {"electrons_per_atom": 2.2, "centre_eV": -2.86, "lower_mark_eV": -8.4, "upper_mark_eV": -0.3}, "La 4f": {"electrons_per_atom": 0.2, "centre_eV": -1.91, "lower_mark_eV": -5.2, "upper_mark_eV": -0.3}, "Ni 3d": {"electrons_per_atom": 8.9, "centre_eV": -1.94, "lower_mark_eV": -3.3, "upper_mark_eV": -0.8}, "Ir 5d": {"electrons_per_atom": 8.1, "centre_eV": -2.88, "lower_mark_eV": -5.2, "upper_mark_eV": -1.1}, "Ge 4s": {"electrons_per_atom": 1.4, "centre_eV": -8.98, "lower_mark_eV": -10.6, "upper_mark_eV": -4.5}, "Ge 4p": {"electrons_per_atom": 2.9, "centre_eV": -3.35, "lower_mark_eV": -6.8, "upper_mark_eV": -0.7}}, "states_at_the_fermi_level_per_eV_per_atom": 0.59, "mean_states_per_eV_per_atom_in_ranges_from_the_fermi_level": {"−1.5 to 0 eV": 0.82, "−0.3 to 0 eV": 0.66, "0 to 0.3 eV": 0.62, "0 to 1.5 eV": 0.41}, "shares_at_the_fermi_level_percent": {"Ni 3d": 33, "Ge 4p": 26, "La 5d": 22, "Ir 5d": 7, "La 4f": 3, "Ge 4s": 2, "the rest": 6}, "states_at_the_fermi_level_per_eV_per_atom_of_its_element": {"La 5d": 0.66, "La 4f": 0.078, "Ni 3d": 0.66, "Ir 5d": 0.42, "Ge 4s": 0.037, "Ge 4p": 0.39}}, "ground_state": {"method": "r²SCAN", "program": "our DFT code", "energy_above_hull_meV_per_atom": 37, "magnetic_order": "none"}, "notes_on_the_results": {"notes": ["Within 1.5 eV of the Fermi level the density of states, per eV and atom and averaged over about 0.1 eV, is highest (1.78) at the lower end of that range. Within 1.5 eV of the Fermi level it is lowest (0.27) at +1.30 eV."]}, "run_times": {"this_property": ["Our DFT code, r²SCAN single point with density of states (10 atoms, 256 k-points, 1,792-point k-mesh for the density of states): 38 s on 16 vCPUs (AMD EPYC)."]}}